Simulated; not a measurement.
{"material": "amorphous Y₁O₀.₉₁N₀.₃₉ on monolayer MoS₂", "family": "amorphous insulators on monolayer channels", "design": {"channel": "MoS2", "host": "Y", "guest": null, "share": 0.5, "nitrogen": 0.3}, "what": "one periodic stack of amorphous Y₁O₀.₉₁N₀.₃₉ and monolayer MoS₂, with two interfaces", "formula": "Mo12Y48H8N20O46S24", "method": "A stack is periodic, with one perfect trigonal prismatic sheet of 12 formula units between the two faces of a film of the insulator. The film was melted and quenched alone by the learned potential PET-MAD, with every mass set to 25 u, and four hydrogens on each face, which extra anions balance (two H₂O in an oxide). Restraints kept it within 21 Å, the anions apart, and each hydrogen on an anion near its face. That potential, with D3's dispersion, laid the sheet on the film and set the stack's height. Then r²SCAN+rVV10 relaxed its atoms for up to about eight steps at Γ, and r²SCAN at one other k-point lined up the sheet and the film's middle by the potentials at their atoms. The insulator's edges are medians over 6 cells of the glass alone, which PET-MAD quenched and r²SCAN relaxed. They are from PBE0 with 1/ε∞ of exact exchange, in one snapshot of PET-MAD's zero-point and 300 K vibrations. The sheet is cut from the 2H crystal, as r²SCAN+rVV10 relaxes that. Its edges are the free sheet's in HSE06, each moved as spin–orbit coupling moves r²SCAN's. The code is our DFT code, but for the crystal, the spin–orbit shifts and the glass's ε∞, which are VASP's.", "check_against_measurements": {"summary": "This method failed its check, against 20 barriers for holes by photoemission on MoS₂ and WS₂ of one or more layers. A change of insulator was 1.31 eV off (root mean square), where 0.5 was allowed and predicting no change gives 1.28. The values were 1.0 eV off, and the worst, one each of TiO₂ and ZnO, 2.5 eV. Three changes of channel on silica were 0.95 eV off, against 0.57. Six conduction edges by internal photoemission were from 0.4 eV too low to 1.4 eV too high. These figures are from before hydrogen was tethered to the anions in the melt. The channel's gap, which the barrier for electrons subtracts, is unchecked, as are the density, the permittivity and the bonds.", "properties": {}}, "caveats": ["The barriers rest on the dipoles of the film's faces, which the potential and the assumed amount of hydrogen set, and the standard errors leave that out. The potential feels no long-range field, and nothing keeps a film unpolarised. So a stack's barriers are for the film's middle, between faces whose own can differ by 2 eV. An insulator that is grown on a sheet may meet it quite differently, and its screening of the sheet's gap isn't included.", "A stack has a gap if r²SCAN gives it over 0.3 eV at its one k-point. The others are averaged in, and the mean is unsound if they are the majority.", "By our own rule, a cell is partly crystallised if its cations' strongest Bragg peak is over half a perfect crystal's. Glassy ones have 0.15 to 0.4 of it, and some lie between.", "The hybrid's gaps of these glasses can miss those of real films by about 2 eV either way. Silica's is 9.9 eV against a measured 8.9 (Afanas'ev and Stesmans, 2000).", "The quick quench leaves defects in some films, such as molecules of water, or silicon with under four anions."], "caution": "Some of these results are doubtful; see the notes after them.", "this_stack": {"electron_barrier_ev": 2.263, "hole_barrier_ev": -0.911, "r2scan_gap_at_one_k_point_ev": 0.365}, "mean_of_all_stacks": {"electron_barrier_ev": null, "hole_barrier_ev": null, "percent_with_a_gap": 18.75}, "partly_crystallised": false, "strongest_bragg_peak_of_the_cations": 0.425, "closest_pair_across_without_hydrogen": {"atoms": "S–O", "angstrom": 3.07}, "hydrogens_on_no_anion": 0, "oxygens_with_two_or_more_hydrogens": 0, "quench_ps": 14.4, "structure_from_learned_potential": {"lattice_angstrom": [[11.0, 0.0, 0.0], [-5.5, 9.526, 0.0], [0.0, 0.0, 25.459]], "sites_fractional": [["Mo", 0.1609, 0.6675, 0.0571], ["S", 0.825, 0.3336, 0.9996], ["S", 0.8261, 0.337, 0.117], ["Mo", 0.3274, 0.0003, 0.0568], ["S", 0.9938, 0.6673, 0.9955], ["S", 0.9951, 0.6699, 0.1183], ["Mo", 0.16, 0.1687, 0.0558], ["S", 0.8263, 0.8349, 0.9955], ["S", 0.8277, 0.8346, 0.1181], ["Mo", 0.3249, 0.4993, 0.0568], ["S", 0.9917, 0.1678, 0.9951], ["S", 0.9938, 0.1676, 0.1181], ["Mo", 0.4936, 0.8364, 0.058], ["S", 0.1598, 0.5005, 0.9956], ["S", 0.1598, 0.5001, 0.1186], ["Mo", 0.4938, 0.3333, 0.0568], ["S", 0.161, 0.0013, 0.9953], ["S", 0.1592, 0.0016, 0.1161], ["Mo", 0.6614, 0.6679, 0.057], ["S", 0.3283, 0.335, 0.9953], ["S", 0.3275, 0.3344, 0.1174], ["Mo", 0.8268, 0.0011, 0.0571], ["S", 0.493, 0.6689, 0.9976], ["S", 0.4923, 0.6676, 0.1171], ["Mo", 0.6574, 0.1645, 0.0584], ["S", 0.3281, 0.8343, 0.9958], ["S", 0.3259, 0.8347, 0.1189], ["Mo", 0.8268, 0.5042, 0.0574], ["S", 0.4945, 0.1663, 0.9961], ["S", 0.4912, 0.1661, 0.119], ["Mo", 0.9929, 0.834, 0.0562], ["S", 0.6601, 0.501, 0.9954], ["S", 0.6595, 0.5009, 0.1188], ["Mo", 0.9951, 0.3342, 0.0574], ["S", 0.6591, 0.0, 0.9969], ["S", 0.6623, 0.0013, 0.1194], ["Y", 0.6701, 0.0306, 0.6021], ["O", 0.0107, 0.2184, 0.3275], ["O", 0.8646, 0.6314, 0.2412], ["Y", 0.9853, 0.922, 0.5888], ["Y", 0.5174, 0.9486, 0.3747], ["N", 0.4397, 0.754, 0.4331], ["O", 0.4008, 0.4119, 0.8], ["O", 0.7307, 0.6959, 0.4319], ["N", 0.321, 0.5169, 0.3241], ["O", 0.7352, 0.071, 0.8725], ["O", 0.1446, 0.1248, 0.4396], ["Y", 0.629, 0.5007, 0.4862], ["O", 0.1938, 0.6277, 0.2386], ["Y", 0.0838, 0.73, 0.2723], ["Y", 0.8704, 0.4132, 0.5973], ["O", 0.4779, 0.271, 0.8763], ["Y", 0.0309, 0.6863, 0.508], ["Y", 0.5992, 0.4897, 0.8461], ["Y", 0.4201, 0.3965, 0.2736], ["O", 0.0325, 0.3766, 0.801], ["N", 0.8487, 0.6614, 0.8436], ["Y", 0.6183, 0.8823, 0.832], ["N", 0.3104, 0.8462, 0.328], ["Y", 0.6875, 0.2262, 0.4889], ["Y", 0.7662, 0.7458, 0.2729], ["Y", 0.9648, 0.8817, 0.8011], ["Y", 0.279, 0.1629, 0.5127], ["Y", 0.5093, 0.2752, 0.386], ["O", 0.1968, 0.3352, 0.88], ["N", 0.7317, 0.3912, 0.4184], ["Y", 0.0729, 0.0649, 0.2874], ["Y", 0.2248, 0.0371, 0.6905], ["O", 0.4234, 0.4501, 0.6232], ["O", 0.9011, 0.9731, 0.5141], ["N", 0.9757, 0.5146, 0.3271], ["Y", 0.2133, 0.3083, 0.3838], ["N", 0.3041, 0.1829, 0.3303], ["Y", 0.9146, 0.5015, 0.8165], ["N", 0.4332, 0.422, 0.4312], ["O", 0.1844, 0.6705, 0.8535], ["Y", 0.8523, 0.6112, 0.3803], ["Y", 0.2578, 0.8287, 0.7837], ["O", 0.5394, 0.6238, 0.2335], ["Y", 0.093, 0.4115, 0.2689], ["O", 0.1968, 0.9269, 0.4984], ["Y", 0.8747, 0.303, 0.3776], ["Y", 0.3073, 0.5304, 0.4873], ["O", 0.7362, 0.5016, 0.6419], ["O", 0.3137, 0.6435, 0.7584], ["N", 0.024, 0.7321, 0.5958], ["N", 0.6942, 0.3438, 0.7911], ["O", 0.6704, 0.2241, 0.629], ["O", 0.6451, 0.5431, 0.3259], ["Y", 0.4133, 0.0657, 0.2707], ["O", 0.9816, 0.8401, 0.3257], ["O", 0.0666, 0.7224, 0.4198], ["Y", 0.1183, 0.4719, 0.7242], ["Y", 0.9678, 0.216, 0.8645], ["O", 0.6598, 0.1598, 0.3284], ["Y", 0.7668, 0.4111, 0.2631], ["N", 0.4416, 0.2349, 0.6965], ["Y", 0.4648, 0.8247, 0.7043], ["O", 0.2768, 0.86, 0.6927], ["Y", 0.9302, 0.6685, 0.6788], ["O", 0.2023, 0.995, 0.7852], ["Y", 0.7825, 0.8981, 0.701], ["Y", 0.563, 0.6792, 0.6095], ["Y", 0.2941, 0.5291, 0.8386], ["O", 0.5226, 0.9603, 0.2396], ["N", 0.4339, 0.0633, 0.4283], ["O", 0.8217, 0.4869, 0.5225], ["O", 0.1962, 0.28, 0.2349], ["O", 0.6116, 0.83, 0.323], ["O", 0.5385, 0.2924, 0.2518], ["N", 0.4958, 0.9785, 0.7898], ["O", 0.5796, 0.6922, 0.6983], ["O", 0.5651, 0.6482, 0.5233], ["Y", 0.4094, 0.737, 0.2673], ["Y", 0.5252, 0.6266, 0.3782], ["O", 0.7942, 0.1337, 0.4377], ["O", 0.0365, 0.0644, 0.8486], ["O", 0.2117, 0.3389, 0.7034], ["N", 0.5203, 0.6543, 0.8664], ["Y", 0.4336, 0.4358, 0.7154], ["O", 0.0314, 0.6233, 0.7459], ["Y", 0.6922, 0.8526, 0.4818], ["N", 0.8675, 0.2869, 0.2352], ["Y", 0.2172, 0.7094, 0.6136], ["O", 0.514, 0.2795, 0.5281], ["N", 0.4577, 0.8054, 0.6159], ["O", 0.2007, 0.3259, 0.5289], ["Y", 0.1953, 0.9627, 0.4037], ["O", 0.8513, 0.353, 0.8849], ["O", 0.7684, 0.8897, 0.6121], ["O", 0.7835, 0.9015, 0.7845], ["Y", 0.2686, 0.2008, 0.8422], ["N", 0.0833, 0.4803, 0.6365], ["N", 0.9759, 0.8844, 0.6981], ["O", 0.8678, 0.9639, 0.2495], ["O", 0.6694, 0.0195, 0.6916], ["Y", 0.6165, 0.1849, 0.8549], ["O", 0.8544, 0.2364, 0.547], ["Y", 0.7399, 0.0618, 0.2664], ["Y", 0.189, 0.6242, 0.3808], ["O", 0.5979, 0.9936, 0.5188], ["N", 0.1923, 0.1144, 0.6031], ["Y", 0.1928, 0.324, 0.6172], ["O", 0.1897, 0.9643, 0.2369], ["N", 0.1126, 0.4181, 0.4303], ["Y", 0.3836, 0.8845, 0.4931], ["Y", 0.6061, 0.1849, 0.7249], ["Y", 0.5332, 0.3176, 0.6175], ["Y", 0.9864, 0.1957, 0.4883], ["O", 0.219, 0.6692, 0.524], ["H", 0.8774, 0.2761, 0.1957], ["H", 0.5423, 0.6268, 0.1953], ["H", 0.178, 0.968, 0.199], ["H", 0.1878, 0.2662, 0.1973], ["H", 0.8662, 0.6967, 0.8818], ["H", 0.1788, 0.697, 0.8891], ["H", 0.536, 0.6735, 0.9059], ["H", 0.8563, 0.3753, 0.9219]]}, "structure_after_r2scan": {"lattice_angstrom": [[11.0, 0.0, 0.0], [-5.5, 9.526, 0.0], [0.0, 0.0, 25.459]], "sites_fractional": [["Mo", 0.0862, 0.6345, 0.0521], ["S", 0.7491, 0.3, 0.9913], ["S", 0.7526, 0.3021, 0.113], ["Mo", 0.2527, 0.9681, 0.0524], ["S", 0.9204, 0.6347, 0.9902], ["S", 0.9201, 0.6351, 0.1134], ["Mo", 0.0863, 0.1347, 0.051], ["S", 0.7536, 0.802, 0.99], ["S", 0.7529, 0.8019, 0.1127], ["Mo", 0.253, 0.468, 0.0514], ["S", 0.9202, 0.1355, 0.9895], ["S", 0.92, 0.1351, 0.1126], ["Mo", 0.4196, 0.8016, 0.0525], ["S", 0.0871, 0.4692, 0.9903], ["S", 0.0862, 0.4672, 0.1132], ["Mo", 0.4209, 0.3012, 0.0513], ["S", 0.0868, 0.9674, 0.9901], ["S", 0.0851, 0.9685, 0.1131], ["Mo", 0.5859, 0.6351, 0.0513], ["S", 0.2545, 0.3014, 0.9897], ["S", 0.2535, 0.301, 0.1118], ["Mo", 0.7532, 0.9689, 0.0511], ["S", 0.4185, 0.6355, 0.9903], ["S", 0.419, 0.6341, 0.1132], ["Mo", 0.5847, 0.1331, 0.0525], ["S", 0.2532, 0.8019, 0.9909], ["S", 0.2525, 0.8014, 0.1139], ["Mo", 0.7531, 0.4694, 0.0518], ["S", 0.4186, 0.1326, 0.9908], ["S", 0.4193, 0.135, 0.114], ["Mo", 0.9198, 0.801, 0.0516], ["S", 0.587, 0.4693, 0.9896], ["S", 0.5863, 0.4688, 0.1129], ["Mo", 0.9195, 0.3015, 0.0514], ["S", 0.5847, 0.9672, 0.9904], ["S", 0.5879, 0.968, 0.1135], ["Y", 0.6966, 0.0448, 0.6038], ["O", 0.0313, 0.2298, 0.3286], ["O", 0.8836, 0.641, 0.2441], ["Y", 0.0089, 0.9331, 0.5888], ["Y", 0.5386, 0.9594, 0.3766], ["N", 0.467, 0.7687, 0.4356], ["O", 0.4304, 0.4229, 0.8025], ["O", 0.7509, 0.7058, 0.4339], ["N", 0.341, 0.529, 0.3262], ["O", 0.7393, 0.0626, 0.8777], ["O", 0.1668, 0.1382, 0.4419], ["Y", 0.649, 0.5125, 0.489], ["O", 0.2139, 0.6385, 0.2393], ["Y", 0.1041, 0.7404, 0.2754], ["Y", 0.8956, 0.426, 0.6], ["O", 0.4892, 0.2679, 0.8811], ["Y", 0.0527, 0.6957, 0.5099], ["Y", 0.621, 0.4855, 0.8479], ["Y", 0.4414, 0.4073, 0.278], ["O", 0.9894, 0.3399, 0.7823], ["N", 0.8669, 0.6645, 0.8428], ["Y", 0.6391, 0.8883, 0.83], ["N", 0.3329, 0.8563, 0.3286], ["Y", 0.7131, 0.2424, 0.4925], ["Y", 0.7861, 0.7585, 0.276], ["Y", 0.9903, 0.8888, 0.8025], ["Y", 0.3004, 0.1756, 0.5154], ["Y", 0.5271, 0.2858, 0.3904], ["O", 0.1918, 0.3361, 0.8634], ["N", 0.7526, 0.4028, 0.4197], ["Y", 0.0938, 0.0778, 0.2898], ["Y", 0.2472, 0.0455, 0.6918], ["O", 0.4541, 0.4648, 0.6277], ["O", 0.9213, 0.9845, 0.5164], ["N", 0.9993, 0.5262, 0.3287], ["Y", 0.2342, 0.321, 0.3864], ["N", 0.3251, 0.1949, 0.3318], ["Y", 0.9289, 0.4978, 0.8157], ["N", 0.4541, 0.4341, 0.4335], ["O", 0.197, 0.6611, 0.8529], ["Y", 0.871, 0.6232, 0.3831], ["Y", 0.2737, 0.8292, 0.7841], ["O", 0.5599, 0.6362, 0.2335], ["Y", 0.1133, 0.424, 0.2717], ["O", 0.2139, 0.9381, 0.5003], ["Y", 0.8949, 0.3136, 0.3808], ["Y", 0.3294, 0.5438, 0.4899], ["O", 0.7591, 0.5145, 0.646], ["O", 0.3373, 0.6528, 0.7618], ["N", 0.0466, 0.7411, 0.5975], ["N", 0.6997, 0.3509, 0.7975], ["O", 0.6974, 0.2383, 0.6316], ["O", 0.665, 0.5551, 0.3279], ["Y", 0.4331, 0.0769, 0.2746], ["O", 0.0009, 0.8519, 0.327], ["O", 0.0863, 0.7328, 0.4216], ["Y", 0.1384, 0.4767, 0.7247], ["Y", 0.9632, 0.1885, 0.845], ["O", 0.6851, 0.1699, 0.3303], ["Y", 0.7868, 0.4224, 0.2679], ["N", 0.465, 0.2407, 0.6985], ["Y", 0.4877, 0.8345, 0.7055], ["O", 0.2941, 0.8637, 0.6941], ["Y", 0.9573, 0.6817, 0.6811], ["O", 0.225, 0.0027, 0.7865], ["Y", 0.8158, 0.9246, 0.7047], ["Y", 0.5959, 0.6936, 0.6139], ["Y", 0.3303, 0.5436, 0.839], ["O", 0.5449, 0.973, 0.241], ["N", 0.4519, 0.0723, 0.4294], ["O", 0.8411, 0.4931, 0.5249], ["O", 0.2198, 0.2941, 0.2371], ["O", 0.6323, 0.8389, 0.3241], ["O", 0.5598, 0.3028, 0.2543], ["N", 0.5179, 0.9877, 0.7928], ["O", 0.6147, 0.7193, 0.7048], ["O", 0.5937, 0.6629, 0.5274], ["Y", 0.4289, 0.7482, 0.2701], ["Y", 0.5457, 0.6394, 0.3806], ["O", 0.8196, 0.1502, 0.4415], ["O", 0.0657, 0.0573, 0.8574], ["O", 0.2406, 0.3507, 0.7066], ["N", 0.5499, 0.6645, 0.8696], ["Y", 0.4624, 0.4422, 0.7179], ["O", 0.0548, 0.6315, 0.7487], ["Y", 0.7115, 0.8631, 0.4836], ["N", 0.8866, 0.302, 0.2344], ["Y", 0.2427, 0.7194, 0.6145], ["O", 0.5352, 0.2899, 0.53], ["N", 0.4829, 0.8118, 0.6178], ["O", 0.227, 0.3409, 0.5316], ["Y", 0.2126, 0.9736, 0.4072], ["O", 0.8832, 0.3445, 0.8819], ["O", 0.7998, 0.9096, 0.6169], ["O", 0.8398, 0.9684, 0.7902], ["Y", 0.2867, 0.204, 0.8402], ["N", 0.111, 0.4908, 0.6377], ["N", 0.9993, 0.8929, 0.7039], ["O", 0.8876, 0.9753, 0.2506], ["O", 0.6875, 0.0307, 0.6938], ["Y", 0.6267, 0.1809, 0.8569], ["O", 0.8777, 0.2469, 0.5507], ["Y", 0.7617, 0.0756, 0.2677], ["Y", 0.2072, 0.634, 0.3833], ["O", 0.6183, 0.0081, 0.5216], ["N", 0.2134, 0.126, 0.6049], ["Y", 0.2226, 0.3396, 0.6196], ["O", 0.2111, 0.9763, 0.2379], ["N", 0.1349, 0.4304, 0.4326], ["Y", 0.4063, 0.8999, 0.4945], ["Y", 0.6316, 0.1969, 0.7277], ["Y", 0.5599, 0.3292, 0.6195], ["Y", 0.0096, 0.2079, 0.4915], ["O", 0.2429, 0.6834, 0.5251], ["H", 0.8988, 0.3018, 0.1946], ["H", 0.5637, 0.6345, 0.1957], ["H", 0.1958, 0.9767, 0.2006], ["H", 0.2154, 0.2819, 0.1994], ["H", 0.8737, 0.7088, 0.8792], ["H", 0.1826, 0.6824, 0.8883], ["H", 0.5997, 0.7029, 0.9049], ["H", 0.9042, 0.3605, 0.9187]]}, "definitions": "The barrier for holes is the channel's valence edge less the insulator's, and that for electrons is the insulator's conduction edge less the channel's. By our own rule, the glass's valence edge passes over one filled level for every 20 anions, which in oxides usually puts it 0.2 to 0.7 eV under the highest, and with nitrogen can put it further. Its conduction edge passes over up to as many empty levels that are spread over fewer than ten atoms.", "notes_on_the_results": {"caveats": ["Half or more of this design's stacks partly crystallised, so its mean barriers aren't those of a wholly amorphous insulator."], "why_null": "Most of this design's stacks have no gap, so charge can cross their interfaces and pin the line-up. The mean barriers are left null, as are those of each stack with no gap."}, "run_times": ["r²SCAN and HSE06 on the channel in our DFT code, 2 runs (3 to 12 atoms): 8 to 30 s each on 16 vCPUs (AMD EPYC, Intel Xeon).", "melt, quench and vibrations of the glass with PET-MAD, 6 runs (99 atoms): 997 to 1,136 s each on 4 vCPUs (Intel Xeon).", "r²SCAN relaxation of the glass in our DFT code, 6 runs (99 atoms): 90 to 743 s each on 16 vCPUs (AMD EPYC).", "levels of the glass in our DFT code, once with HSE06 and twice with dielectric-dependent PBE0, 6 runs (99 atoms): 201 to 365 s each on 16 vCPUs (AMD EPYC).", "melt and quench of the film with PET-MAD, 16 runs (122 atoms): 657 to 1,640 s each on 4 vCPUs (AMD EPYC, Intel Xeon).", "relaxation of the sheet on the film with PET-MAD and D3, 16 runs (158 atoms): 178 to 999 s each on 4 vCPUs (AMD EPYC, Intel Xeon).", "r²SCAN+rVV10 relaxation of the stack in our DFT code, 16 runs (158 atoms): 54 to 138 s each on 16 vCPUs (AMD EPYC, Intel Xeon)."]}